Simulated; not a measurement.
{"film": "amorphous In–Ga–Zn oxide (In:Ga:Zn = 2:1:2)", "defect": "one added H", "method": "Plane-wave PAW DFT in VASP 6.6.1, with the potentials In_d, Ga_d_GW, Zn, O and H, at 450 eV, in a periodic amorphous cell of about 72 metal atoms, made self-consistent at the one k-point (¼, ¼, ¼). Each run begins with a rough one in PBEsol, which in a charged cell gives a BRMIX warning, as it starts from neutral atoms. Every run is a single point at a structure that r²SCAN relaxed in our DFT code, in a cell that a learned potential had quenched. A defect's structure is a minimum from a search about one site. It needn't be the lowest there, nor its charge the stable one. The cell has one defect for about 100 O, and a uniform background cancels any charge. Its O are matched to the perfect film's by the least movement, which also names any vacant site, and a distance from the defect is from the nearest of that site and its H. r²SCAN and LAK are meta-GGAs, and HSE06 is a screened hybrid. A quadrupole coupling, as NMR sees it, is C_Q = eQV_zz/h, where V_zz is the largest principal value in size of the electric field gradient at the nucleus, with the atoms at rest and no spin. η is that tensor's asymmetry, from 0 to 1, and near 1 the sign of C_Q means little. Q is 2.85783 for ²H, −25.58 for ¹⁷O, 772 for ¹¹⁵In, 107 for ⁷¹Ga and 122 for ⁶⁷Zn, in mb (Pyykkö, Mol. Phys. 116, 1328, 2018), the last good to 8%. The cores are frozen, so their polarisation is left out. The atoms described are any H, any hydroxyl's O, the nearest metal to any H on metal and, where electrons are trapped, the nearby metal or pair of metals whose spheres gain most s electrons in r²SCAN. Beside an H, those must also match the metals that hold the electrons in our DFT code. If that leaves no O or no metal, the most changed one is added, which is that within 4 Å whose 1s level the defect moves most, up or down. In, Ga and Zn count as bonded to O within 2.65, 2.35 and 2.5 Å, and to H within 2.45, 2.2 and 2.25, and H to O within 1.3.", "film's_making": "The film is modelled by 7 cubic, periodic and stoichiometric cells of 161 atoms, with no surface and no hydrogen of their own. A learned potential cooled each from a melt, at 10 K/ps from 1,900 to 700 K, at no pressure. 1 more of this film's cells was dropped for beginning to crystallise. r²SCAN relaxed the cells to zero pressure, though a cube keeps a shear stress of about 1 GPa, and aged them: it put a vacancy (neutral, and +2) or a proton at each O, or a hydride beside each metal atom, relaxed, undid that and relaxed again, and kept any form that was over 0.04 eV lower with no O–O or metal–metal bond. A wider search can still find lower ones. A sputtered or ALD film isn't made so, and its structure may differ.", "known_errors": "Against PySCF's r²SCAN with all electrons in 11 small molecules, the gradients at In, Ga and Zn were on average 10 to 12% too small with the usual potentials, and 2 to 4% with semicore ones, which free the next s and p shells. With either they were about 4% too small at O, and 3% too large at H. In four cells of amorphous InGaZnO₄, semicore potentials raised In's by 10%, Ga's by 9% and Zn's by 4%. No value here is corrected for that. In five defects' cells with the usual potentials, a cutoff of 600 eV or four k-points moved an element's in r²SCAN by under 1% on average. No larger cell was tried, and no second code has repeated a film.", "lab_check": "Against seven measured couplings of Zn, Ga and O in crystalline oxides and hydroxides, r²SCAN's median miss was 20%, which misses our bar of 15%, LAK's 20% and HSE06's 18%. r²SCAN's were 20 to 26% too small at three Ga, 43% at the one Zn, and up to 17% too large at three O. With semicore potentials, which we tried afterwards, its median miss was 18%. We found none at In or H, or in a film.", "series": "Quadrupole couplings: added H atoms in amorphous In–Ga–Zn oxide (In:Ga:Zn = 2:1:2)", "cell": {"name": "cell 3, site 140", "atoms_with_no_defect": "In28 Ga14 Zn28 O91", "side_Å": 12.62, "film's_density_g/cm³": 6.03}, "charge": "−1", "hydrogen_is": "a hydroxyl", "atoms_within_4_Å_of_the_defect_or_described_below,_by_their_numbers_in_this_cell,_xyz_in_Å": "H 161: 0.00 0.00 0.00; O 92: -0.92 -0.38 0.08; O 146: 1.45 0.79 0.13; Ga 37: -1.89 1.01 1.06; Zn 47: -0.72 -2.23 0.70; O 123: -1.34 2.00 -0.52; Zn 50: -1.89 0.49 -1.74; Zn 44: 0.56 2.58 -0.47; O 140: 0.72 -1.59 2.07; O 85: -0.39 -0.07 -2.87; Zn 42: 0.37 -1.71 -2.32; Ga 39: 2.78 0.10 -0.95; O 106: 2.11 -1.70 -1.33; In 26: 2.30 -0.05 1.97; O 153: -0.58 -2.99 -1.14; O 93: -2.27 -0.44 2.33; O 142: -1.18 2.34 2.24; Zn 68: 1.11 1.03 -3.39; In 23: -0.46 -0.66 3.65; O 100: 0.93 2.79 -2.53; O 144: -3.11 -1.05 -2.07; O 124: 3.83 -0.66 0.51; O 158: 1.15 0.71 3.74; Zn 46: -2.49 -2.42 2.39", "about_this_form": ["Its H is bonded as at charge +1, and metals nearby trap the two further electrons. Except in Ga-rich films with no In, such forms nearly always lie over their site's form at +1 in HSE06, even with the Fermi level at the conduction edge.", "The film doesn't go back once this defect is undone, so its changes include a lasting rearrangement."], "nuclei": [{"nucleus": "²H of atom 161", "is": "a hydroxyl's H", "neighbours_(and_how_many_O_each_metal_has)": "nearest O at 1.004 and 1.65 Å; its O has Zn at 1.96 Å (3 O), Ga at 1.96 Å (5 O), Zn at 2.24 Å (5 O)", "C_Q_MHz": {"r²SCAN": 0.183, "LAK": 0.18, "HSE06": 0.183}, "η": {"r²SCAN": 0.08, "LAK": 0.09, "HSE06": 0.08}}, {"nucleus": "¹⁷O of atom 92", "is": "a hydroxyl's O", "neighbours_(and_how_many_O_each_metal_has)": "Zn at 1.96 Å (3 O), Ga at 1.96 Å (5 O), Zn at 2.24 Å (5 O); H at 1.004 Å", "from_the_defect_Å": 1.0, "in_the_perfect_film": "Zn at 1.91 Å (4 O), Zn at 2.08 Å (4 O), In at 2.09 Å (5 O), In at 2.22 Å (5 O)", "moved_from_there_Å": 3.19, "in_the_perfect_film_in_r²SCAN": {"C_Q_MHz": 2.37, "η": 0.52}, "C_Q_MHz": {"r²SCAN": -4.39, "LAK": -4.74, "HSE06": -4.41}, "η": {"r²SCAN": 0.98, "LAK": 0.87, "HSE06": 1.0}}, {"nucleus": "⁶⁷Zn of atom 46", "is": "a metal with a share of the trapped electrons", "neighbours": "O at 1.94, 2.00 and 2.04 Å; nearest metal Zn at 2.46 Å", "from_the_defect_Å": 4.22, "in_the_perfect_film": "O at 1.91, 1.91, 2.03 and 2.08 Å; nearest metal Zn at 2.92 Å", "moved_from_there_Å": 0.28, "s_electrons_gained_in_r²SCAN": 0.07, "in_the_perfect_film_in_r²SCAN": {"C_Q_MHz": -25.9, "η": 0.75}, "C_Q_MHz": {"r²SCAN": -14.1, "LAK": -15.3, "HSE06": -15.3}, "η": {"r²SCAN": 0.73, "LAK": 0.72, "HSE06": 0.72}}, {"nucleus": "⁶⁷Zn of atom 47", "is": "a metal with a share of the trapped electrons", "neighbours": "O at 1.96, 1.99 and 2.08 Å; nearest metal Zn at 2.46 Å", "from_the_defect_Å": 2.44, "in_the_perfect_film": "O at 1.93, 1.95, 2.00 and 2.08 Å; nearest metal Zn at 2.89 Å", "moved_from_there_Å": 0.61, "s_electrons_gained_in_r²SCAN": 0.04, "in_the_perfect_film_in_r²SCAN": {"C_Q_MHz": -25.5, "η": 0.9}, "C_Q_MHz": {"r²SCAN": 24.5, "LAK": 25.0, "HSE06": 25.1}, "η": {"r²SCAN": 0.05, "LAK": 0.06, "HSE06": 0.05}}], "other_atoms_within_4_Å": {"columns": "the atom (and its neighbours), its distance from the defect in Å, C_Q in MHz in the perfect film in r²SCAN, the same here in r²SCAN, LAK and HSE06, and η here in r²SCAN", "rows": ["O 146 (InGaZn) 1.65 4.62 4.44 4.20 4.63 0.28", "Ga 37 (5 O, was 4 O) 2.40 -11.2 10.7 10.6 10.9 0.68", "O 123 (GaZn3) 2.46 -2.71 2.02 1.95 2.05 0.69", "Zn 50 (5 O, was 4 O) 2.62 26.4 21.8 22.4 22.3 0.49", "Zn 44 (5 O) 2.69 17.6 -19.8 -20.2 -20.3 0.26", "O 140 (In2Zn2) 2.70 -1.45 1.93 1.79 2.04 0.52", "O 85 (Zn3) 2.90 3.65 3.84 3.65 3.94 0.57", "Zn 42 (4 O) 2.91 -17.7 -19.4 -19.7 -20.5 0.52", "Ga 39 (5 O) 2.94 -11.0 -12.7 -12.8 -13.3 0.58", "O 106 (Ga2Zn2, was Ga2Zn) 3.02 3.78 3.98 3.77 4.12 0.44", "In 26 (6 O) 3.02 134 101 100 106 0.97", "O 153 (InZn3) 3.25 1.87 4.11 3.91 4.23 0.57", "O 93 (In2GaZn, was InGaZn2) 3.28 -2.51 3.43 3.27 3.57 0.29", "O 142 (GaZn3) 3.45 -2.82 -2.95 -2.80 -3.09 0.23", "Zn 68 (4 O) 3.71 -9.2 -9.6 -9.7 -9.8 0.89", "In 23 (6 O) 3.74 192 239 237 250 0.59", "O 100 (GaZn3) 3.88 1.89 1.41 1.41 1.45 0.77", "O 144 (InZn3) 3.88 -3.55 -2.49 -2.29 -2.64 0.15", "O 124 (InGaZn2) 3.92 1.63 2.04 1.97 2.14 0.13", "O 158 (In3Zn) 3.97 -2.35 -2.19 -2.11 -2.30 0.05"]}, "run_times": ["r²SCAN ground state, with core levels and field gradients, in VASP, 2 runs (161 to 162 atoms): 564 to 652 s each on 16 vCPUs (AMD EPYC).", "LAK ground state, with core levels and field gradients, in VASP (162 atoms): 716 s on 16 vCPUs (AMD EPYC).", "HSE06 ground state, with core levels and field gradients, in VASP (162 atoms): 2,456 s on 16 vCPUs (AMD EPYC)."]}